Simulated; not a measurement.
{"formula": "BaCr10O15", "space_group": "Cmce", "property": "a calculation that gave no result", "of": {"calculation": "magnetocrystalline anisotropy", "settings": {"functional": "r2SCAN", "self-consistent": false}}, "method": {"name": "magnetocrystalline anisotropy, for the crystal as relaxed in r²SCAN+U (U = 1 eV on Cr)", "program": "dft"}, "notes": ["The remaining notes are on the crystal's structure and ground state.", "In our tests on oxides, the gap in r²SCAN with a U missed measured ones by 0.5 eV on average, and was about as often too wide as too narrow.", "r²SCAN+U can choose the wrong magnetic order, or give one to a crystal that really has none."], "caution": "The crystal's structure or ground state is in some doubt; see the notes after the results.", "structure": {"cell": {"a": 11.528, "b": 10.146, "c": 9.447}, "sites": [["Ba", "4a", 0, 0, 0], ["Cr", "8f", 0, 0.1826, 0.3651], ["Cr", "16g", 0.1265, 0.0838, 0.6422], ["Cr", "16g", 0.2453, 0.1642, 0.1167], ["O", "4b", 0.5, 0, 0], ["O", "8d", 0.2553, 0, 0], ["O", "8e", 0.25, 0.3164, 0.25], ["O", "8f", 0, 0.1473, 0.7577], ["O", "16g", 0.1295, 0.2367, 0.5037], ["O", "16g", 0.1308, 0.091, 0.2577]], "relaxed_in": "r²SCAN+U (U = 1 eV on Cr)", "starting_structure": "a measured one from the Crystallography Open Database"}, "ground_state": {"method": "r²SCAN+U", "program": "dft", "energy_above_hull_meV_per_atom": 39, "magnetic_order": "antiferromagnetic"}, "notes_on_the_results": {"notes": ["The anisotropy is not settled, since the spins' response to spin–orbit coupling comes out unstable. An unstable response may be the method's fault, or the calculated collinear order may be no minimum.", "The remaining notes are on the crystal's structure and ground state.", "The lowest calculated mixture of competing phases rests on the fitted energy of Cr, with which that metal's compounds are usually off by 0.1 eV for each of its atoms, and seldom by over 0.3. Alloys and other metal-rich compounds of Cr are left out in r²SCAN+U, and one of them might lower the mixture.", "In its magnetic order, a distortion strains the crystal by up to 0.4% and shifts atoms by up to 0.06 Å, which is averaged out in the structure that is given."]}, "run_times": {"this_calculation": ["r²SCAN single point with force-theorem magnetic anisotropy, stopped by an error, 2 runs (104 atoms, 3×3×3 k-mesh, spin-polarised): 18 to 19 min each on 16 vCPUs (AMD EPYC).", "r²SCAN single point with force-theorem magnetic anisotropy, stopped by an error (104 atoms, 3×3×3 k-mesh, spin-polarised): 26 min on 32 vCPUs (Intel Xeon).", "Together these used 24 vCPU-hours."]}}